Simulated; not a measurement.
{"formula": "CaGeF4", "space_group": "Amm2", "property": "relaxed structure and formation energy", "method": {"name": "r²SCAN", "program": "dft", "known_error": "On oxides and halides in our tests, it missed measured formation enthalpies by 0.07 eV per atom and volumes by 1% on average. Its competing phases and elements may have used any of our builds. Put on one zero, their energies agreed within 0.13 meV per atom in nine of ten, but about one magnetic run in fifty ended in another state."}, "notes": ["A learned potential took the relaxation's first steps, and DFT finished it. No distortion of lower symmetry was looked for, except any that an order of spins or orbitals brings, so the crystal may be unstable against one.", "The hull is built from a list of measured and predicted phases of these elements, in the same method. Most of those were relaxed by a learned potential and then loosely by DFT, which in a few left the potential's cell as it was.", "The formation energy is relative to fcc Ca, diamond Ge and F₂ molecules.", "Our list of phases has no other structure of this formula, so none was compared.", "The gap of a halide in r²SCAN is typically 25 to 35% too narrow, by our tests."], "values": {"formation_energy_eV_per_atom": -3.112, "energy_above_hull_meV_per_atom": 149, "cohesive_energy_eV_per_atom": 4.69, "band_gap_eV": 4.32, "gap_is_direct": false, "least_direct_gap_eV": 5.06, "density_g_per_cm3": 3.71, "volume_Å3_per_atom": 14.08, "magnetic_order": "none", "dimensions_of_bonding": 3, "is_polar": true, "nearest_neighbours_Å": {"Ge–F": 2.1, "Ca–F": 2.39}, "neighbours": {"Ca": "8 F at 2.39 Å [CaF₈ cube]", "Ge": "4 F at 2.10 Å [GeF₄, all to one side, with angles of 75, 81 and 126°]", "F": "1 Ge at 2.10 Å and 2 Ca at 2.39 Å"}, "shortest_distances_of_other_pairs_Å": {"Ca–Ge": 3.66, "Ca–Ca": 3.96, "Ge–Ge": 3.96}, "lowest_mixture_of_other_formulas": [{"formula": "CaGeF6", "space_group": "R-3", "share_of_atoms": 0.667, "formation_energy_eV_per_atom": -3.301, "structure_is_by_analogy": true}, {"formula": "CaF2", "space_group": "Fm-3m", "share_of_atoms": 0.25, "formation_energy_eV_per_atom": -4.245, "structure_is_from": "the Materials Project"}, {"formula": "Ge", "share_of_atoms": 0.083}], "energy_above_that_mixture_meV_per_atom": 149}, "structure": {"cell": {"a": 5.389, "b": 5.519, "c": 5.682}, "sites": [["Ca", "2a", 0, 0, 0], ["Ge", "2b", 0.5, 0, 0.4354], ["F", "8f", 0.2461, 0.2309, 0.2675]], "relaxed_in": "r²SCAN", "before_relaxation": {"source": "a calculated one from the Alexandria database", "space_group": "Amm2", "cell": {"a": 5.492, "b": 5.573, "c": 5.689}, "sites": [["Ca", "2a", 0, 0, 0], ["Ge", "2b", 0.5, 0, 0.441], ["F", "8f", 0.246, 0.2351, 0.2644]]}}, "notes_on_the_results": {"notes": ["Through its 8 F, Ca shares edges with 4 Ca and 2 Ge, and corners with 4 Ge. Through its 4 F, Ge shares edges with 2 Ca, and corners with 4 Ca.", "No moments survive from a start with parallel spins.", "The band gap is indirect, from the zone-boundary point k = (0.5, 0, 1) to the zone-boundary point k = (0.5, 0, 0). The least direct gap lies at the zone-boundary point k = (0, 0.5, 0.5). Here k is in the reciprocal axes of the conventional cell."]}, "run_times": {"relaxation_and_ground_state": ["The learned potential PET-MAD, first guess at the structure, which DFT may not use (6 atoms): 10 s on 4 vCPUs (AMD EPYC).", "r²SCAN single point, 2 runs (6 atoms): 7 s (96 k-points, spin-polarised) and 11 s (500 k-points) on 4 vCPUs (AMD EPYC).", "r²SCAN relaxation (6 atoms, 96 k-points, 5 steps): 10 s on 4 vCPUs (AMD EPYC).", "r²SCAN single point with band energies, 3 runs (6 atoms, 96 k-points): from 6 s (bands at 8 k-points) to 8 s (bands at 140 k-points) on 4 vCPUs (AMD EPYC), summing to 21 s.", "Together these used 3.9 vCPU-minutes."]}}